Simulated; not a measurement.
{"formula": "HfP2O7", "space_group": "P2_1/c", "property": "relaxed structure and formation energy", "method": {"name": "r²SCAN", "program": "dft", "known_error": "On oxides and halides in our tests, it missed measured formation enthalpies by 0.07 eV per atom and volumes by 1% on average. Its competing phases and elements may have used any of our builds. Put on one zero, their energies agreed within 0.13 meV per atom in nine of ten, but about one magnetic run in fifty ended in another state."}, "notes": ["A learned potential took the relaxation's first steps, and DFT finished it. No distortion of lower symmetry was looked for, except any that an order of spins or orbitals brings, so the crystal may be unstable against one.", "The values with spin–orbit coupling rest on a further run, with no atom moved. All the others leave it out.", "The hull is built from a list of measured and predicted phases of these elements, in the same method. Most of those were relaxed by a learned potential and then loosely by DFT, which in a few left the potential's cell as it was.", "In our tests the cohesive energies of 22 transition metals missed by 0.4 eV per atom on average, and a compound carries its elements' errors in proportion.", "A label such as P1 counts that element's sites, in the structure's order.", "The formation energy is relative to hcp Hf, black P (measured enthalpies usually start from red P or else from white P, which lies higher) and O₂ molecules.", "The relaxed crystal is itself among the listed phases, one from the Materials Project.", "The gap in r²SCAN is typically 20 to 30% too narrow, by our tests."], "values": {"formation_energy_eV_per_atom": -2.886, "energy_above_hull_meV_per_atom": 0, "cohesive_energy_eV_per_atom": 6.19, "band_gap_eV": 5.88, "gap_is_direct": true, "least_direct_gap_eV": 5.88, "density_g_per_cm3": 3.96, "volume_Å3_per_atom": 14.78, "magnetic_order": "none", "formation_energy_with_spin_orbit_eV_per_atom": -2.885, "band_gap_with_spin_orbit_eV": 5.81, "least_direct_gap_with_spin_orbit_eV": 5.81, "dimensions_of_bonding": 3, "is_polar": false, "nearest_neighbours_Å": {"P–O": 1.51, "Hf–O": 2.04}, "neighbours": {"Hf": "6 O at 2.04 to 2.08 Å [HfO₆ octahedron]", "P1 and P2": "4 O at 1.51 to 1.60 Å", "O1, O2, O3, O4, O6 and O7": "1 P at 1.51 Å and 1 Hf at 2.04 to 2.08 Å (P–O–Hf 144 to 174°)", "O5": "2 P at 1.59 and 1.60 Å (133° apart)"}, "lowest_mixture_of_other_formulas": [{"formula": "Hf2O(PO4)2", "space_group": "C2/m", "share_of_atoms": 0.65, "formation_energy_eV_per_atom": -3.12, "structure_is_from": "the Materials Project"}, {"formula": "P2O5", "space_group": "Pnma", "share_of_atoms": 0.35, "formation_energy_eV_per_atom": -2.118, "structure_is_from": "the Materials Project"}], "energy_above_that_mixture_meV_per_atom": -117}, "measured": ["Measured on HfP2O7 (Pa-3): density 4.278 g/cm³ (X-ray)."], "structure": {"cell": {"a": 5.36, "b": 12.884, "c": 10.101, "beta": 122.06}, "sites": [["Hf", "4e", 0.1001, 0.1485, 0.3408], ["P", "4e", 0.3165, 0.6896, 0.5678], ["P", "4e", 0.4262, 0.0267, 0.6949], ["O", "4e", 0.1145, 0.6763, 0.3936], ["O", "4e", 0.1771, 0.7457, 0.1367], ["O", "4e", 0.1775, 0.525, 0.1996], ["O", "4e", 0.3187, 0.1147, 0.5778], ["O", "4e", 0.3585, 0.575, 0.6359], ["O", "4e", 0.3874, 0.0511, 0.3268], ["O", "4e", 0.3827, 0.2296, 0.8867]], "relaxed_in": "r²SCAN", "before_relaxation": {"source": "a calculated one from the Materials Project", "space_group": "P2_1/c", "cell": {"a": 5.349, "b": 12.873, "c": 10.063, "beta": 122.1}, "sites": [["Hf", "4e", 0.0993, 0.1482, 0.3411], ["P", "4e", 0.3154, 0.6905, 0.567], ["P", "4e", 0.4296, 0.0267, 0.6958], ["O", "4e", 0.1158, 0.6773, 0.3925], ["O", "4e", 0.1723, 0.7467, 0.1354], ["O", "4e", 0.1828, 0.5273, 0.1992], ["O", "4e", 0.3187, 0.1141, 0.5777], ["O", "4e", 0.3616, 0.576, 0.635], ["O", "4e", 0.3778, 0.049, 0.3241], ["O", "4e", 0.3852, 0.2323, 0.8863]]}}, "notes_on_the_results": {"notes": ["Through its 6 O, Hf shares corners with 6 P. Through its 4 O, each P shares corners with 3 Hf and 1 P (P–O–P 133°).", "Learned potentials relaxed some other structures of this formula and put them higher, and DFT didn't calculate them, so one may still be lower. The nearest are in space groups Pa-3, Pnnm and P-1, and are estimated to lie about 20, 20 and 25 meV per atom higher.", "No moments survive from a start with parallel spins.", "The band gap is direct, at Γ. The valence bands are as high at the zone-boundary point k = (0, 0.5, 0), to within 0.01 eV. Here k is in the reciprocal axes of the conventional cell."]}, "run_times": {"relaxation_and_ground_state": ["The learned potential PET-MAD, first guess at the structure, which DFT may not use (40 atoms): 23 s on 4 vCPUs (AMD EPYC).", "r²SCAN single point, 2 runs (40 atoms): 35 s (12 k-points) and 1.8 min (24 k-points, spin-polarised) on 4 vCPUs (Intel Xeon).", "r²SCAN single point (40 atoms, 60 k-points): 33 s on 16 vCPUs (AMD EPYC).", "r²SCAN relaxation (40 atoms, 24 k-points, 6 steps): 2.0 min on 4 vCPUs (Intel Xeon Platinum 8259CL).", "r²SCAN single point with band energies, 3 runs (40 atoms, 24 k-points): from 27 s (bands at 21 k-points) to 50 s (bands at 56 k-points) on 4 vCPUs, summing to 1.9 min.", "r²SCAN+SOC single point with band energies (40 atoms, 12 k-points, bands at 14 k-points): 4 s on one H100 GPU.", "Together these used 35 vCPU-minutes and 4 s of an H100."]}}